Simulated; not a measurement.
{"formula": "Tl2PbSnCl6", "space_group": "P2_1/c", "property": "Mössbauer parameters", "of": {"nucleus": "119Sn"}, "method": {"name": "r²SCAN+rVV10", "program": "dft", "known_error": "In our tests its isomer shifts missed 27 measured ones by 0.12 mm/s on average, and its splittings were typically a quarter off, and too large for tin(II)."}, "notes": ["The parameters are for atoms at rest. Velocities are for the γ ray of 23.87 keV. The splitting has the sign of eQVzz, for the excited level's tabulated quadrupole moment Q of −132 mb (Stone, IAEA, INDC(NDS)-0833, 2021).", "The isomer shift is against CaSnO₃ or SnO₂, from the density at the nucleus by a straight line that is fitted to the measured shifts of 27 sites. How well it ranks similar crystals hasn't been tested.", "Spin–orbit coupling is left out, which can move the gradients at and beside Tl, Pb and Sn. In our tests it moved some heavy elements' by next to nothing, and Bi's in Bi₂Se₃ by over half.", "The remaining notes are on the crystal's structure and ground state.", "Without spin–orbit coupling, the gap in r²SCAN+rVV10 of a halide of Tl or Pb is typically about 10% too narrow.", "With spin–orbit coupling a gap in r²SCAN+rVV10 is usually too narrow, so it needn't be nearer the real one than the gap without."], "values": {"sites": {"Sn": {"isomer_shift_mm_per_s": 4.32, "quadrupole_splitting_mm_per_s": 0.1, "Vzz_1e21_V_per_m2": -1.12, "asymmetry": 0.71, "Vzz_axis": "at 81° to its shortest bond (to Cl)"}}}, "structure": {"cell": {"a": 6.974, "b": 8.054, "c": 12.811, "beta": 122.91}, "sites": [["Tl", "4e", 0.2933, 0.0926, 0.7504], ["Pb", "2a", 0, 0, 0], ["Sn", "2d", 0.5, 0, 0.5], ["Cl", "4e", 0.13, 0.0348, 0.2528], ["Cl", "4e", 0.219, 0.6812, 0.0549], ["Cl", "4e", 0.3972, 0.1866, 0.056]], "relaxed_in": "r²SCAN+rVV10", "starting_structure": "a calculated one from the Alexandria database"}, "ground_state": {"method": "r²SCAN+rVV10", "program": "dft", "energy_above_hull_meV_per_atom": 42, "magnetic_order": "none"}, "notes_on_the_results": {"notes": ["By Löwdin's projections, Sn's valence shell holds 1.93 s and 1.32 p electrons, of which the p orbital along the axis of Vzz holds 0.45 electrons, and the two across it 0.43 each on average. These counts move charge from anions to cations, so they compare only between sites with like neighbours, and to about 0.03 electron. In our tests an imbalance of under 0.2 electron followed the gradient poorly. In a few test crystals an s electron was worth about +3.6 mm/s of shift, and a p electron −0.4."]}, "run_times": {"this_property": ["r²SCAN+rVV10 single point with electric field gradients (20 atoms, 72 k-points): 7 s on 16 vCPUs (AMD EPYC).", "r²SCAN+rVV10 single point (20 atoms, 72 k-points): 9 s on 16 vCPUs (AMD EPYC).", "Together these used 4.3 vCPU-minutes."]}}